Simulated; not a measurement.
{"formula": "Ta2Ni3S8", "space_group": "Pbam", "property": "doping limits", "method": {"name": "r²SCAN supercells of the charged native defects, at one k-point, corrected for their size, and set against HSE06's band edges", "program": "VASP 6.6.1, with our DFT code for the band edges and the permittivity, and pydefect 0.10.1 for the correction", "known_error": "Where two crystals' limits differed by 0.75 eV or more, the one with the lower value had reached the higher measured carrier density in 26 of 26 p-type pairs, mostly against three oxides, and 36 of 47 n-type ones, and in wide gaps the limits can be too hopeful by 0.7 eV or more."}, "notes": ["A limit is the Fermi level at which the first of these native defects costs nothing, and says nothing of whether a dopant dissolves or is shallow."], "caution": "Some of these results are doubtful; see the notes after them.", "values": {"host_band_gap_eV": 1.09, "p_type_limit_above_valence_band_eV": -0.53, "n_type_limit_below_conduction_band_eV": -1.0, "growth_for_these_limits": "the best for each doping", "are_only_lower_bounds": true}, "structure": {"cell": {"a": 10.36, "b": 14.264, "c": 3.327}, "sites": [["Ni", "2a", 0, 0, 0], ["Ni", "4g", 0.1484, 0.2681, 0], ["Ta", "4h", 0.1888, 0.8742, 0.5], ["S", "4g", 0.015, 0.8455, 0], ["S", "4g", 0.2122, -0.0002, 0], ["S", "4h", 0.0788, 0.3604, 0.5], ["S", "4h", 0.2321, 0.7086, 0.5]], "relaxed_in": "r²SCAN", "starting_structure": "a measured one from the Crystallography Open Database"}, "ground_state": {"method": "r²SCAN", "program": "our DFT code", "energy_above_hull_meV_per_atom": 0, "magnetic_order": "none"}, "notes_on_the_results": {"notes": ["The limits are from vacancies of Ni, Ta and S; interstitial Ni, Ta and S; the antisites S on Ni, S on Ta, Ni on S, Ta on S, Ta on Ni and Ni on Ta. Of the sites of S, only three were calculated. Net charges are in brackets, with any spin. With its electrons paired, each is taken at its usual charges, or, if it has none, at growing charges of both signs, up to one that is too great for it, and beyond 4 only as far as its ions' full charges lead. Unpaired electrons are tried where one of those states has a level for them. A listed state needn't be the defect's stable one anywhere in the gap, and at a high charge may include carriers that the host traps beside it. High spins are tried on an added Ni atom, but seldom on those around a defect. The supercell has 78 atoms, and its images lie 10.0 Å apart. There, at one mean-value k-point, away from Γ, VASP relaxed 170 defect structures with PBEsol, and then, with r²SCAN, each defect's best at each charge that it held. A relaxation stops, often at its first step in the second functional, once it is predicted to gain under 4 meV more in the first or 8 meV in the second, and that gain is counted. One that runs out of steps may have up to 50 meV left. The size correction (after Kumagai and Oba) uses a static permittivity of 12.1 to 17.7 by axis.", "Aligned by the mean electrostatic potential, HSE06's valence-band top lies 0.41 eV below r²SCAN's, and its conduction-band bottom 0.04 eV below r²SCAN's, whose gap is 0.72 eV with the supercell's settings. These values leave out spin–orbit coupling, which hardly changes the ground state's gap. The chemical potentials are bounded by the crystal's competing phases, calculated in our DFT code with r²SCAN at 0 K. Any lower form of its own formula is ignored.", "p-type limit: −0.53 eV, counted from the valence-band top into the gap, and so inside the band. Only with the Fermi level there would interstitial Ni (+, spin 1/2) and Ta on Ni (3+) cost nothing. This is in the growth that favours p-type doping most, with chemical potentials, counted from the elements at 0 K, of −0.84 eV for Ni, −3.51 eV for Ta and −0.22 eV for S, in equilibrium with solid NiS₂ from the Materials Project.", "In that growth, with the Fermi level at the valence-band top, the formation energies, in the order in which the donors would pin it, are 0.53 eV for interstitial Ni (+, spin 1/2), 1.59 eV for Ta on Ni (3+), 2.75 eV for interstitial Ta (5+), 2.22 eV for interstitial Ta (4+, spin 1/2), 1.14 eV for the S vacancy (2+), 1.23 eV for interstitial Ni (2+), 1.88 eV for interstitial Ta (3+, spin 1), 1.27 eV for Ta on Ni (2+, spin 1/2), 2.16 eV for Ni on S (3+, spin 1/2), 3.15 eV for Ni on S (4+), 1.09 eV for Ta on Ni (+), 2.22 eV for Ni on S (2+), 4.58 eV for Ta on S (4+, spin 1/2), 2.30 eV for interstitial Ta (2+, spin 3/2), 6.09 eV for Ta on S (5+), 1.34 eV for the S vacancy (+, spin 1/2), 4.98 eV for Ta on S (3+), 4.54 eV for Ta on S (2+, spin 1/2), 2.45 eV for Ni on S (+, spin 1/2), 2.79 eV for S on Ta (+, spin 1), 3.05 eV for interstitial Ta (+, spin 1) and 5.20 eV for Ta on S (+). Where a defect costs more at a greater charge, by these energies it never takes that charge with the Fermi level in the gap. Interstitial Ni (+, spin 1/2) has 5 S at 2.25 to 2.71 Å and 1 Ni at 2.53 Å.", "n-type limit: −1.00 eV, counted from the conduction-band bottom into the gap, and so inside the band. Only with the Fermi level there would the S vacancy (2−) and the Ni vacancy (2−) cost nothing. This is in the growth that favours n-type doping most, with chemical potentials, counted from the elements at 0 K, of −0.23 eV for Ni, −2.34 eV for Ta and −0.75 eV for S, in equilibrium with solid NiS.", "In that growth, with the Fermi level at the conduction-band bottom, the formation energies, in the order in which the acceptors would pin it, are 2.00 eV for the S vacancy (2−), 2.00 eV for the Ni vacancy (2−), 2.54 eV for Ni on S (2−), 6.47 eV for the Ta vacancy (5−), 2.62 eV for Ni on Ta (2−, spin 1/2), 5.72 eV for the Ta vacancy (4−, spin 1/2), 3.02 eV for interstitial S (2−), 4.64 eV for the Ta vacancy (3−), 1.63 eV for the S vacancy (−, spin 1/2), 4.27 eV for the Ta vacancy (2−, spin 1/2), 2.16 eV for Ni on Ta (−), 2.19 eV for Ni on S (−, spin 1/2), 2.56 eV for the Ni vacancy (−, spin 1/2), 2.84 eV for interstitial S (−, spin 1/2), 4.62 eV for Ta on S (−) and 5.03 eV for S on Ta (−). Where a defect costs more at a greater charge, by these energies it never takes that charge with the Fermi level in the gap. Around the S vacancy (2−), its 2 nearest Ni (at first 2.24 Å away) move about 0.1 Å outwards, and its nearest Ta (at first 2.42 Å away) moves about 0.1 Å outwards.", "S on Ni (2+), S on Ni (+), S on Ta (3+), S on Ta (2+), Ta on S (7+) and Ta on S (6+) are left out, since each doesn't hold that charge here, and takes electrons from the valence band or from distant atoms. S on Ni (2−), S on Ni (−), S on Ta (3−), S on Ta (2−), Ni on S (4−), Ni on S (3−), Ni on Ta (3−), Ta on S (3−) and Ta on S (2−) are left out, since each doesn't hold that charge here, and gives electrons to the conduction band or to distant atoms. Whether a defect holds a charge was tested only in PBEsol or r²SCAN, so a state that is left out might be held with the Fermi level between r²SCAN's band edge and HSE06's. The p-type limit lies beyond r²SCAN's own band edge, so such a state could pin the Fermi level sooner. A hole or an electron in a wide orbital that is made of a band's own states is taken to move with that band's edge from r²SCAN to HSE06. The formation energies above include that change, which is 0.81 eV for interstitial Ni (2+), 0.81 eV for interstitial Ta (5+), −0.08 eV for interstitial Ta (+, spin 1), 0.41 eV for interstitial Ta (4+, spin 1/2), 0.81 eV for Ni on S (4+), 0.81 eV for Ta on S (3+), 1.62 eV for Ta on S (5+), 0.81 eV for Ta on Ni (3+), 0.41 eV for Ta on Ni (2+, spin 1/2), −0.08 eV for the S vacancy (2−), 0.41 eV for the Ni vacancy (−, spin 1/2), −0.16 eV for the Ta vacancy (5−), −0.04 eV for the Ta vacancy (4−, spin 1/2), −0.08 eV for interstitial S (2−), −0.08 eV for Ni on S (2−), −0.04 eV for Ni on S (−, spin 1/2) and −0.16 eV for Ta on S (−). Far inside a band, a charge state that wasn't calculated can form first. So may one that the defect doesn't hold at the band's edge. Such a limit can therefore be too hopeful, by up to about 1 eV.", "A separate study of interstitial S found a state at a charge of +2 that isn't counted here. In the same growth it would put the p-type limit at −0.14 eV, so the one that is given may be too hopeful.", "The remaining notes are on the crystal's structure and ground state.", "At its size, the gap in r²SCAN is typically 20 to 40% too narrow, by our tests, and can be under half the real one."]}, "run_times": {"this_property": ["Our DFT code, HSE06 single point with band energies (26 atoms, 32 k-points, bands at 6 k-points): 5.5 min on 32 vCPUs (AMD EPYC).", "Our DFT code, HSE06 single point (26 atoms, 32 k-points): 3.2 min on 32 vCPUs (AMD EPYC).", "Our DFT code, r²SCAN single point with band energies (26 atoms, 40 k-points, bands at 4 k-points): 34 s on 4 vCPUs (AMD EPYC).", "Our DFT code, r²SCAN DFPT Γ-point phonons, permittivity and Born charges with their ground state (26 atoms, 60 k-points, 144-point k-mesh for the density and further k-points of its own for the field's response): 17 s on one H100 GPU.", "pydefect, finite-size charge corrections, 217 runs: 2 to 4 s each on 4 vCPUs, summing to 9.2 min.", "Its runs, timed or not, include those on the perfect crystal, and any on an element, but not those behind its hull of competing phases."]}}